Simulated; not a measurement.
{"formula": "K2Mn(SO4)2·2H2O", "space_group": "P-1", "property": "relaxed structure and ground state", "method": {"name": "r²SCAN", "program": "VASP 6.6.1", "in_general": "The crystal is relaxed with density functional theory in VASP, a plane-wave PAW code, using r²SCAN, a meta-GGA functional, with spin. DFT starts from a learned potential's guess (PET-MAD or PET-OMat) where that lies near the starting structure, and from the starting structure too where the guess goes far. A few collinear magnetic orders are tried wherever a moment survives, and the relaxation keeps the starting symmetry unless such an order lowers it. All this is at 0 K, for perfectly ordered crystals, without zero-point energy, spin–orbit coupling, a Hubbard U or long-range dispersion forces. VASP gives the energies, forces and stresses, and our own optimiser moves the atoms and the cell, with the stress corrected for the finite cutoff."}, "structure": {"cell": {"a": 6.538, "b": 7.307, "c": 10.673, "alpha": 72.73, "beta": 74.03, "gamma": 69.87}, "sites": [["K", "2i", 0.2103, 0.2486, 0.0995], ["K", "2i", 0.2635, 0.7334, 0.4297], ["Mn", "2i", 0.2466, 0.0319, 0.7496], ["H", "2i", 0.161, 0.4308, 0.7172], ["H", "2i", 0.2629, 0.6572, 0.8614], ["H", "2i", 0.3695, 0.6774, 0.708], ["H", "2i", 0.3658, 0.3348, 0.7923], ["S", "2i", 0.2558, 0.7748, 0.075], ["S", "2i", 0.2682, 0.2275, 0.414], ["O", "2i", 0.0748, 0.3692, 0.3601], ["O", "2i", 0.1102, 0.8754, 0.1844], ["O", "2i", 0.1429, 0.6579, 0.0417], ["O", "2i", 0.1908, 0.107, 0.5471], ["O", "2i", 0.2346, 0.728, 0.7719], ["O", "2i", 0.2926, 0.3177, 0.7292], ["O", "2i", 0.3085, 0.9325, 0.9556], ["O", "2i", 0.3936, 0.087, 0.3232], ["O", "2i", 0.4164, 0.3326, 0.4255], ["O", "2i", 0.4643, 0.6451, 0.1187]], "relaxed_in": "r²SCAN", "starting_structure": "a measured one from the Crystallography Open Database", "before_relaxation": {"space_group": "P-1", "cell": {"a": 6.574, "b": 7.332, "c": 10.7, "alpha": 72.89, "beta": 73.91, "gamma": 69.77}, "sites": [["K", "2i", 0.2094, 0.2512, 0.0997], ["K", "2i", 0.265, 0.734, 0.4267], ["Mn", "2i", 0.2475, 0.0274, 0.7495], ["H", "2i", 0.181, 0.409, 0.7205], ["H", "2i", 0.271, 0.668, 0.841], ["H", "2i", 0.335, 0.685, 0.718], ["H", "2i", 0.337, 0.327, 0.7836], ["S", "2i", 0.254, 0.7761, 0.0755], ["S", "2i", 0.2665, 0.2269, 0.4162], ["O", "2i", 0.0743, 0.3671, 0.363], ["O", "2i", 0.1087, 0.8808, 0.1824], ["O", "2i", 0.1417, 0.6583, 0.0441], ["O", "2i", 0.1894, 0.1053, 0.5476], ["O", "2i", 0.238, 0.7229, 0.7717], ["O", "2i", 0.2877, 0.3141, 0.7306], ["O", "2i", 0.3091, 0.9291, 0.9554], ["O", "2i", 0.3931, 0.089, 0.3244], ["O", "2i", 0.412, 0.3316, 0.4296], ["O", "2i", 0.4595, 0.6484, 0.1208]]}}, "values": {"volume_Å3_per_atom": 11.8, "density_g_per_cm3": 2.67, "formation_energy_eV_per_atom": -1.644, "cohesive_energy_eV_per_atom": 4.18, "band_gap_eV": 3.96, "least_direct_gap_eV": 3.96, "magnetic_order": "antiferromagnetic", "net_spin_moment_μB_per_formula_unit": 0.0, "largest_atomic_spin_moment_μB": 4.26}, "measured": ["Measured at an unlisted temperature: a = 6.574 Å, b = 7.332 Å, c = 10.700 Å, α = 72.89°, β = 73.91° and γ = 69.77° (Zeitschrift für Kristallographie 217, 242, 2002; COD 8103745). The relaxed volume is 1.1% smaller. In the measured cell, the relaxed fractional coordinates put every atom but H within 0.05 Å of its measured place, and every H within 0.27 Å. A measured place of H is often rough, above all where it was found with X-rays, which hardly see H and put it too near the atom that it is bonded to."], "notes_on_the_results": {"notes": ["Relaxed K₂Mn(SO₄)₂·2H₂O: space group P-1, 38 atoms in the primitive cell, 11.80 Å³ per atom, 2.67 g/cm³", "Neighbours: K1 has 9 O at 2.73 to 2.98 Å. K2 has 8 O at 2.76 to 3.17 Å [1 more O at 3.38 Å]. Mn has 6 O at 2.15 to 2.21 Å [MnO₆ octahedron, angles 85 to 96°]. H1 and H2 have 1 O at 0.97 to 0.98 Å, and face 1 O at 1.87 to 1.90 Å (O–H···O 142 to 162°). H3 and H4 have 1 O at 0.98 to 0.99 Å, and face 1 O at 1.70 to 1.71 Å (O–H···O 162 to 170°). S1 and S2 have 4 O at 1.46 to 1.50 Å. O1, O3 and O9 have 1 S at 1.46 to 1.48 Å and 2 K at 2.76 to 2.98 Å. O2, O7 and O8 have 1 S at 1.49 to 1.50 Å, 1 Mn at 2.17 to 2.21 Å (S–O–Mn 131 to 135°) and 2 K at 2.73 to 2.94 Å. O4 has 1 S at 1.49 Å, 1 Mn at 2.17 Å (S–O–Mn 138°) and 2 K at 2.76 and 3.17 Å. O5 and O6 have 2 H at 0.97 to 0.99 Å (107 to 109° apart), 1 Mn at 2.15 to 2.19 Å and 1 K at 2.82 to 2.89 Å. O10 has 1 S at 1.47 Å and 1 K at 2.81 Å. The shortest K–S distance is 3.37 Å, K–Mn 3.91 Å and K–K 3.96 Å.", "DFT ends in this structure both from the starting structure and from a learned potential's guess.", "Formation energy: −1.644 eV per atom, from bcc K (space group Im-3m), antiferromagnetic δ-Mn (space group Im-3m, lower in r²SCAN than its usual form), H₂ molecules, orthorhombic S₈ (space group Fddd) and O₂ molecules.", "Magnetism: antiferromagnetic, with no net moment. Spins are opposed in all of the Mn–Mn pairs at 5.41 Å and in all at 5.50 Å. The spins form alternating (001) layers, 5.0 Å apart. The moments within atomic spheres, whose radii are about 0.4 of each atom's shortest bond and so grow with it, are Mn ±4.26 μB.", "No state is clearly lower than this one, of those found from nine collinear starts. On the structure relaxed from parallel spins, rougher runs with fewer k-points give the states these energies in meV per Mn, by the share of Mn–Mn pairs that are opposed: all at 5.41 Å, all at 5.50 Å, all at 6.54 Å and none at 7.31 Å, −6.6; none at 5.41 Å, all at 5.50 Å, none at 6.54 Å and none at 7.31 Å, −5.0; all at 5.41 Å, none at 5.50 Å, none at 6.54 Å and none at 7.31 Å, −5.0; all at 5.41 Å, none at 5.50 Å, none at 6.54 Å and all at 7.31 Å, −3.9; this order (all at 5.41 Å, all at 5.50 Å, none at 6.54 Å and none at 7.31 Å), −3.3; parallel, 0. With the full k-points, and relaxed only where that promised a gain, this state lies 3.2 meV per Mn below parallel spins. Relaxing this order promised next to no gain, so its structure is the one to which the parallel start relaxed. The list leaves out further states, from −1.8 up.", "Band gap (r²SCAN): 3.96 eV, direct, at the zone-boundary point k = (0.5, 0.5, 0). The conduction bands are as low at the zone-boundary point k = (0.5, 0.5, 0.5), to within 0.01 eV. Here k is in the reciprocal axes of the conventional cell."]}, "run_times": {"this_calculation": ["The learned potential PET-OMat, first guess at the structure, which DFT may not use (38 atoms): 15 s on 4 vCPUs (Intel Xeon).", "VASP, r²SCAN single point, 19 runs (spin-polarised): from 4.4 min (38 atoms, 12 k-points, light settings) to 38 min (38 atoms, 48 k-points) on 16 vCPUs, summing to 5.3 h.", "VASP, r²SCAN single point, 2 runs (76 atoms, spin-polarised): 82 min (32 k-points) and 1.9 h (36 k-points) on 32 vCPUs (Intel Xeon).", "The learned potential PET-OMat, finite-difference Hessian to precondition DFT's relaxation, 2 runs (38 atoms): 20 to 21 s each on 4 vCPUs (AMD EPYC).", "VASP, r²SCAN relaxation, 2 runs (38 atoms, 12 k-points, spin-polarised): 51 min (9 steps) and 87 min (19 steps) on 16 vCPUs (Intel Xeon).", "VASP, r²SCAN single point with band energies (38 atoms, 64 k-points, bands at 159 k-points, spin-polarised): 60 min on 32 vCPUs (AMD EPYC).", "Together these used 259 vCPU-hours."]}}